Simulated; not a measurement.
{"formula": "BaYAgS3", "space_group": "Cmcm", "property": "effective masses", "method": {"name": "r²SCAN without spin–orbit coupling or phonons, as the bare bands' conductivity masses, averaged over each edge's carriers at 300 K", "program": "The DFT code and BoltzTraP2 26.3.1", "known_error": "In our tests against HSE06 with spin–orbit coupling, r²SCAN's mean masses were 8% off for the electrons of 12 semiconductors and 13% off for the holes of nine, which were mostly too light."}, "notes": ["A carrier's mass is the harmonic mean over directions.", "The distance to the next band is the least at one k-point, among the states within 0.1 eV of the edge.", "Coordinates of k are in the reciprocal axes of the conventional cell.", "The remaining notes are on the crystal's structure and ground state.", "r²SCAN puts Cu's and Ag's filled d levels too high, so such a compound's gap is typically 0.6 to 1.1 eV too narrow, and can close."], "structure": {"cell": {"a": 4.129, "b": 13.731, "c": 10.35}, "sites": [["Ag", "4c", 0, 0.4682, 0.25], ["Ba", "4c", 0, 0.7462, 0.25], ["Y", "4a", 0, 0, 0], ["S", "4c", 0, 0.076, 0.25], ["S", "8f", 0, 0.3666, 0.05]], "relaxed_in": "r²SCAN", "starting_structure": "a calculated one from the Open Quantum Materials Database"}, "values": {"electron_mass_mₑ": 0.73, "electron_masses_by_direction_mₑ": {"along a": 0.44, "along b": 1.0, "along c": 1.1}, "electron_density_of_states_mass_mₑ": 0.78, "effective_density_of_conduction_states_at_300_K_per_cm3": 1.7e+19, "conduction_bottom_at": "zone-boundary point k = (0, 1, 0)", "distance_to_the_next_conduction_band_eV": 0.36, "hole_mass_mₑ": 0.91, "hole_masses_by_direction_mₑ": {"along a": 0.54, "along c": 1.2, "along b": 1.6}, "hole_density_of_states_mass_mₑ": 0.96, "effective_density_of_valence_states_at_300_K_per_cm3": 2.4e+19, "valence_top_at": "Γ", "distance_to_the_next_valence_band_eV": 0.03}, "ground_state": {"method": "r²SCAN", "program": "dft", "energy_above_hull_meV_per_atom": 0, "magnetic_order": "none"}, "notes_on_the_results": {"notes": ["The remaining notes are on the crystal's structure and ground state.", "The crystal's relaxation began in space group Pnma with 24 atoms in the primitive cell, and ended within 0.03 Å of the higher symmetry of space group Cmcm."]}, "run_times": {"this_property": ["r²SCAN single point with band energies (12 atoms, 48 k-points, bands at 42 k-points): 15 s on 4 vCPUs (AMD EPYC).", "r²SCAN single point with band energies, 5 runs (12 atoms, 48 k-points): from 11 s (bands at 154 k-points) to 17 s (bands at 320 k-points) on 16 vCPUs (AMD EPYC), summing to 65 s.", "BoltzTraP2, band interpolation and Boltzmann transport (12 atoms, 6 bands, 472 irreducible k-points): 18 s on 4 vCPUs (Intel Xeon).", "Together these used 20 vCPU-minutes."]}}